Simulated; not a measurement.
{"formula": "BaSe", "space_group": "Fm-3m", "property": "relaxed structure and ground state", "method": {"name": "HSEsol", "program": "dft", "in_general": "The crystal is relaxed with density functional theory in a plane-wave PAW code, using HSEsol, a hybrid of PBEsol with a quarter of exact exchange at short range, with spin. DFT starts from a learned potential's guess (PET-MAD or PET-OMat) where that lies near the starting structure, and from the starting structure too where the guess goes far. A few collinear magnetic orders are tried wherever a moment survives, and the relaxation keeps the starting symmetry unless such an order lowers it. All this is at 0 K, for perfectly ordered crystals, without zero-point energy, spin–orbit coupling, a Hubbard U or long-range dispersion forces. Here r²SCAN relaxes each crystal first and searches its magnetic orders. HSEsol then relaxes it again on a coarser k-mesh, and its energy is corrected to the usual mesh by the change that r²SCAN shows between the two. In HSE06, where we tested it, that leaves an error of about 2 meV per atom in an insulator, and up to 20 in a metal. Where both functionals give a crystal no moments and a gap of over 0.15 eV, and r²SCAN shows that the coarser mesh displaces its structure, that is corrected in the same way.", "caveats": ["HSEsol keeps HSE06's screening length, which HSE06's authors chose partly by its agreement with 13 solids' measured band gaps, and this crystal may have been among them."]}, "structure": {"cell": {"a": 6.564}, "sites": [["Ba", "4a", 0, 0, 0], ["Se", "4b", 0.5, 0.5, 0.5]], "relaxed_in": "HSEsol", "starting_structure": "a measured one from the Crystallography Open Database", "before_relaxation": {"space_group": "Fm-3m", "cell": {"a": 6.6}, "sites": [["Ba", "4a", 0, 0, 0], ["Se", "4b", 0.5, 0.5, 0.5]]}}, "values": {"volume_Å3_per_atom": 35.35, "density_g_per_cm3": 5.08, "formation_energy_eV_per_atom": -2.312, "band_gap_eV": 2.67, "least_direct_gap_eV": 2.9, "magnetic_order": "none"}, "measured": ["Measured at an unlisted temperature: a = 6.600 Å (Wyckoff, Crystal Structures, volume 1, 1963; COD 9008601). The relaxed volume is 1.6% smaller."], "notes_on_the_results": {"notes": ["Relaxed BaSe: space group Fm-3m, 2 atoms in the primitive cell, 35.35 Å³ per atom, 5.08 g/cm³", "Neighbours: Ba has 6 Se at 3.28 Å [BaSe₆ octahedron]. Se has 6 Ba at 3.28 Å.", "Formation energy: −2.312 eV per atom, from bcc Ba (space group Im-3m) and trigonal Se (space group P3_121).", "Magnetism: no moments.", "r²SCAN had relaxed the crystal to 36.71 Å³ per atom.", "Band gap (HSEsol): 2.67 eV, indirect, from Γ to X. The least direct gap is 2.90 eV, at X. On this structure r²SCAN's gap is 2.33 eV, and its least direct gap is 2.52 eV."]}, "run_times": {"this_calculation": ["r²SCAN single point, 3 runs (2 atoms): from 1 s (8×8×8 k-mesh) to 3 s (5×5×5 k-mesh, spin-polarised) on 4 vCPUs (Intel Xeon), summing to 5 s.", "r²SCAN relaxation, 2 runs (2 atoms): 4 s (5×5×5 k-mesh, 4 steps) and 4 s (8×8×8 k-mesh, 3 steps) on 4 vCPUs (Intel Xeon).", "HSEsol relaxation (2 atoms, 4×4×4 k-mesh, 4 steps): 11 s on 16 vCPUs (Intel Xeon).", "r²SCAN single point with band energies, 3 runs (2 atoms, 5×5×5 k-mesh): from 1 s (bands at 11 k-points) to 3 s (bands at 12 k-points) on 4 vCPUs (Intel Xeon), summing to 6 s.", "HSEsol single point with band energies (2 atoms, 5×5×5 k-mesh, bands at 2 k-points): 5 s on 16 vCPUs (Intel Xeon).", "Together these used 5.5 vCPU-minutes."]}}